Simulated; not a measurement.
{"formula": "Yb5Ge3", "space_group": "P6_3/mcm", "property": "electric field gradients and quadrupole couplings", "method": {"name": "r²SCAN", "program": "dft", "known_error": "In our tests on 74 crystals, none a known magnet or with a U, 83 quadrupole couplings lay typically 10% from the measured ones, but small ones can be far off, and in four salts with nearly degenerate d orbitals Fe's Mössbauer splittings were mostly 1.6 to 3 times too large."}, "notes": ["The gradients are for atoms at rest. Vzz is the tensor's principal value of largest size. A coupling is the size of eQVzz/h, for the isotope's tabulated quadrupole moment Q (Stone, IAEA, INDC(NDS)-0833, 2021). A site's number counts its element's sites in the structure's order.", "Spin–orbit coupling is left out, which can move the gradients at and beside Yb. In our tests it moved some heavy elements' by next to nothing, and Bi's in Bi₂Se₃ by over half.", "The remaining notes are on the crystal's structure and ground state.", "A real form can lie above another if it is made at high pressure or temperature. DFT can also misrank two forms, as r²SCAN puts rutile above anatase, and hcp Co above bcc.", "r²SCAN binds trivalent Yb too weakly, by about 0.6 eV for each Yb atom beyond its usual error, and divalent YbCl₂ by 0.4, in our tests against measurement. It also puts Yb's filled 4f levels too high, which narrows the gap of a compound of divalent Yb or closes it."], "caution": "Some of these results are doubtful; see the notes after them.", "values": {"sites": {"Yb1": {"Vzz_1e21_V_per_m2": null}, "Yb2": {"Vzz_1e21_V_per_m2": null}, "Ge": {"Vzz_1e21_V_per_m2": 6.95, "asymmetry": 0.17, "Vzz_axis": "along c", "isotope": "73Ge", "quadrupole_coupling_size_MHz": 33.0, "highest_NQR_line_MHz": 5.48}}}, "structure": {"cell": {"a": 8.557, "c": 6.514}, "sites": [["Yb", "4d", "1/3", "2/3", 0], ["Yb", "6g", 0.2739, 0, 0.25], ["Ge", "6g", 0.622, 0, 0.25]], "relaxed_in": "r²SCAN", "starting_structure": "a measured one from the Crystallography Open Database"}, "ground_state": {"method": "r²SCAN", "program": "dft", "energy_above_hull_meV_per_atom": 17, "magnetic_order": "ferrimagnetic", "kind_of_order_is_decided_in_this_method": false}, "notes_on_the_results": {"notes": ["In 10²¹ V/m², Vzz comes out as −0.58 (asymmetry 0.69) at Yb1 and −13.6 (asymmetry 0.06) at Yb2. That isn't given as a value, since the f shell may be partly filled, and this calculation can't be relied on for which of its orbitals are filled.", "At Ge, a coarser mesh of k-points changes the gradient by 5%.", "The gradients are those of the magnetic state, whose order, uneven filling of the orbitals or slight distortion can give a site a gradient or an asymmetry that the structure's symmetry forbids. Where it makes a site's atoms differ, the largest is given. Vzz runs from +6.70 to +6.95 at Ge and from −13.6 to −5.1 at Yb2. An NQR line leaves out the hyperfine field of that order, which would split it.", "The remaining notes are on the crystal's structure and ground state.", "The crystal lies 17 meV per atom above another structure of this formula, one built by analogy with a form of Yb₅Sn₃, in space group I4/mcm.", "The magnetic order is undecided, since the lowest states are too close to rank with confidence. DFT often gives a metal weak moments that the real one lacks, so this one's may not be real.", "Spin–orbit coupling takes the ground state's density of states at the Fermi level from 2.69 to 4.58 per eV per atom. So large a change may come from a sharp peak, and is then unreliable.", "Spin–orbit coupling takes the ground state's largest spin moment from 0.32 to 0.21 μB."]}, "run_times": {"this_property": ["r²SCAN single point with electric field gradients, with its SCF unconverged, 4 runs (16 atoms, spin-polarised): from 16 min to 37 min (both of those: 288 k-points) on 16 vCPUs (AMD EPYC), summing to 98 min.", "r²SCAN single point with electric field gradients, 3 runs (16 atoms, spin-polarised): from 29 min (288 k-points) to 66 min (640 k-points) on 32 vCPUs, summing to 2.1 h.", "r²SCAN single point, with its SCF unconverged (16 atoms, 288 k-points, spin-polarised): 17 min on 16 vCPUs (AMD EPYC).", "r²SCAN single point (16 atoms, 288 k-points, spin-polarised): 30 min on 32 vCPUs (Intel Xeon).", "Together these used 115 vCPU-hours."]}}